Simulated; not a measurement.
{"formula": "BaSr2Ga", "space_group": "P4/mmm", "property": "relaxed structure and formation energy", "method": {"name": "r²SCAN", "program": "dft", "known_error": "On alloys and other crystals with few anions or none in our tests, it missed measured formation enthalpies by 0.05 eV per atom and volumes by 1.5% on average. Its competing phases and elements may have used any of our builds. Put on one zero, their energies agreed within 0.13 meV per atom in nine of ten, but about one magnetic run in fifty ended in another state."}, "notes": ["A learned potential took the relaxation's first steps, and DFT finished it. No distortion of lower symmetry was looked for, except any that an order of spins or orbitals brings, so the crystal may be unstable against one.", "The hull is built from a list of measured and predicted phases of these elements, in the same method. Most of those were relaxed by a learned potential and then loosely by DFT, which in a few left the potential's cell as it was.", "The states at the Fermi level are averaged over about 0.1 eV.", "The formation energy is relative to bcc Ba, fcc Sr (ferromagnetic in r²SCAN, unlike the real metal; the moments lower that metal by about 8 meV per Sr atom) and α-Ga.", "Our list of phases has no other structure of this formula, so none was compared."], "caution": "Some of these results are doubtful; see the notes after them.", "values": {"formation_energy_eV_per_atom": -0.209, "energy_above_hull_meV_per_atom": 56, "cohesive_energy_eV_per_atom": 2.33, "band_gap_eV": 0.0, "states_at_fermi_level_per_eV_per_atom": 0.59, "unenhanced_sommerfeld_coefficient_mJ_per_K2_per_mol_of_atoms": 1.4, "density_g_per_cm3": 3.63, "volume_Å3_per_atom": 43.7, "magnetic_order": "antiferromagnetic", "kind_of_order_is_decided_in_this_method": true, "net_moment_μB_per_formula_unit": 0.0, "dimensions_of_bonding": 3, "is_polar": false, "nearest_neighbours_Å": {"Sr–Ga": 3.37, "Ba–Ba": 3.99}, "neighbours": {"Ba": "4 Ba at 3.99 Å and 8 Sr at 4.61 Å [distorted cuboctahedron]", "Sr": "4 Ga at 3.37 Å, 5 Sr (1 at 3.70 and 4 at 3.99 Å) and 4 Ba at 4.61 Å", "Ga": "8 Sr at 3.37 Å [cube]"}, "shortest_distances_of_other_pairs_Å": {"Ga–Ga": 3.99}, "lowest_mixture_of_other_formulas": [{"formula": "Sr8Ga7", "space_group": "P2_13", "share_of_atoms": 0.536, "formation_energy_eV_per_atom": -0.481, "structure_is_from": "the Materials Project"}, {"formula": "Ba13Sr2", "space_group": "P-1", "share_of_atoms": 0.276, "formation_energy_eV_per_atom": -0.022, "structure_is_from": "Alexandria"}, {"formula": "BaSr17", "space_group": "C2/m", "share_of_atoms": 0.188, "formation_energy_eV_per_atom": -0.006, "structure_is_by_analogy": true}], "energy_above_that_mixture_meV_per_atom": 56}, "structure": {"cell": {"a": 3.99, "c": 10.98}, "sites": [["Ba", "1a", 0, 0, 0], ["Sr", "2h", 0.5, 0.5, 0.3315], ["Ga", "1b", 0, 0, 0.5]], "relaxed_in": "r²SCAN", "before_relaxation": {"source": "a calculated one from the Alexandria database", "space_group": "P4/mmm", "cell": {"a": 4.036, "c": 10.662}, "sites": [["Ba", "1a", 0, 0, 0], ["Sr", "2h", 0.5, 0.5, 0.3276], ["Ga", "1b", 0, 0, 0.5]]}}, "notes_on_the_results": {"notes": ["DFT often gives a metal weak moments that the real one lacks, so this one's may not be real."]}, "run_times": {"relaxation_and_ground_state": ["The learned potential PET-MAD, first guess at the structure, which DFT may not use (4 atoms): 10 s on 4 vCPUs (AMD EPYC).", "r²SCAN single point, 10 runs: from 8 s (4 atoms, 64 k-points, spin-polarised) to 48 s (4 atoms, 256 k-points, spin-polarised, light settings) on 4 vCPUs, summing to 3.9 min.", "r²SCAN relaxation (4 atoms, 256 k-points, spin-polarised, 5 steps): 36 s on 4 vCPUs (Intel Xeon).", "r²SCAN relaxation, 2 runs (spin-polarised, 4 steps): 20 s (8 atoms, 324 k-points) and 34 s (4 atoms, 1,152 k-points) on 16 vCPUs (Intel Xeon).", "r²SCAN single point with band energies (8 atoms, 324 k-points, bands at 77 k-points, spin-polarised): 33 s on 16 vCPUs (Intel Xeon).", "Together these used 42 vCPU-minutes."]}}